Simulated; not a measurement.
{"formula": "BaSr2Sc2O6", "space_group": "I4/mmm", "property": "effective masses", "method": {"name": "r²SCAN without spin–orbit coupling or phonons, as the bare bands' conductivity masses, averaged over each edge's carriers at 300 K", "program": "The DFT code and BoltzTraP2 26.3.1", "known_error": "In our tests against HSE06 with spin–orbit coupling, r²SCAN's mean masses were 8% off for the electrons of 12 semiconductors and 13% off for the holes of nine, which were mostly too light."}, "notes": ["A carrier's mass is the harmonic mean over directions.", "The distance to the next band is the least at one k-point, among the states within 0.1 eV of the edge.", "Values are capped at 50 mₑ. A heavier mass is only rough, and the interpolation's noise can make it far too light.", "Coordinates of k are in the reciprocal axes of the conventional cell.", "The remaining notes are on the crystal's structure and ground state.", "The gap in r²SCAN is typically 20 to 30% too narrow, by our tests."], "values": {"electron_mass_mₑ": 1.1, "electron_masses_by_direction_mₑ": {"in the ab plane": 0.72, "along c": "over 50"}, "electron_density_of_states_mass_mₑ": 2.1, "effective_density_of_conduction_states_at_300_K_per_cm3": 7.4e+19, "conduction_bottom_at": "zone-boundary point k = (0.5, 0.5, 0)", "distance_to_the_next_conduction_band_eV": 3.04, "hole_mass_mₑ": 1.5, "hole_masses_by_direction_mₑ": {"in the ab plane": 1.0, "along c": "over 50"}, "hole_density_of_states_mass_mₑ": 2.7, "effective_density_of_valence_states_at_300_K_per_cm3": 1.1e+20, "valence_top_at": "zone-boundary point k = (0.5, 0.5, 0)", "distance_to_the_next_valence_band_eV": 0.01}, "structure": {"cell": {"a": 4.098, "c": 20.676}, "sites": [["Ba", "2a", 0, 0, 0], ["Sr", "4e", 0, 0, 0.1824], ["Sc", "4e", 0, 0, 0.3924], ["O", "4e", 0, 0, 0.2989], ["O", "8g", 0, 0.5, 0.0895]], "relaxed_in": "r²SCAN", "starting_structure": "a calculated one from the Open Quantum Materials Database"}, "ground_state": {"method": "r²SCAN", "program": "dft", "energy_above_hull_meV_per_atom": 55, "magnetic_order": "none"}, "notes_on_the_results": {"notes": ["Electrons, whose edge lies at the zone-boundary point k = (0.5, 0.5, 0): 0.72 mₑ in the ab plane and 43000 along c, with a harmonic mean of 1.08. Their density-of-states mass, with all bands and valleys, is 2.07 mₑ. At the edge's own wavevector, the next band lies 3.20 eV higher. Among the states within 0.1 eV of the edge, that vertical distance falls to about 3.04 eV.", "Holes, whose edge lies at the zone-boundary point k = (0.5, 0.5, 0): 1.03 mₑ in the ab plane and over 4300 along c, with a harmonic mean of 1.55. Their density-of-states mass, with all bands and valleys, is 2.73 mₑ. At the edge's own wavevector, the next band lies 0.06 eV lower. Among the states within 0.1 eV of the edge, that vertical distance falls to about 0.01 eV."]}, "run_times": {"this_property": ["r²SCAN single point with band energies, 4 runs (11 atoms, 64 k-points): from 14 s (bands at 1 k-point) to 31 s (bands at 117 k-points) on 4 vCPUs (AMD EPYC), summing to 81 s.", "r²SCAN single point with band energies, 2 runs (11 atoms, 64 k-points, bands at 320 k-points): 11 to 18 s each on 16 vCPUs (AMD EPYC).", "BoltzTraP2, band interpolation and Boltzmann transport (11 atoms, 3 bands, 239 irreducible k-points): 3 s on 4 vCPUs (AMD EPYC).", "Together these used 13 vCPU-minutes."]}}